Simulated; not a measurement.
{"formula": "LiAgRhF5", "space_group": "C2/c", "property": "effective masses", "method": {"name": "r²SCAN without spin–orbit coupling or phonons, as the bare bands' conductivity masses, averaged over each edge's carriers at 300 K", "program": "The DFT code and BoltzTraP2 26.3.1"}, "notes": ["A carrier's mass is the harmonic mean over directions.", "The distance to the next band is the least at one k-point, among the states within 0.1 eV of the edge.", "Values are capped at 50 mₑ. A heavier mass is only rough, and the interpolation's noise can make it far too light.", "Coordinates of k are in the reciprocal axes of the conventional cell.", "The remaining notes are on the crystal's structure and ground state.", "r²SCAN puts Cu's and Ag's filled d levels too high, so such a compound's gap is typically 1 to 2 eV too narrow, and can close."], "caution": "Some of these results are doubtful; see the notes after them.", "values": {"electron_mass_mₑ": 3.1, "electron_masses_by_direction_mₑ": {"along c": 1.1, "along b": 39, "normal to the bc plane": "over 50"}, "electron_density_of_states_mass_mₑ": 8.9, "effective_density_of_conduction_states_at_300_K_per_cm3": 6.7e+20, "conduction_bottom_at": "zone-boundary point k = (0, 1, 0)", "distance_to_the_next_conduction_band_eV": 0.76, "hole_mass_mₑ": 5.6, "hole_masses_by_direction_mₑ": {"along c": 2.0, "normal to the bc plane": 40, "along b": "over 50"}, "hole_density_of_states_mass_mₑ": 13, "effective_density_of_valence_states_at_300_K_per_cm3": 1.1e+21, "valence_top_at": "near k = (0.57, 0, 0)", "distance_to_the_next_valence_band_eV": 0.02}, "structure": {"cell": {"a": 6.61, "b": 9.335, "c": 7.224, "beta": 111.4}, "sites": [["Li", "4e", 0, 0.3125, 0.25], ["Ag", "4e", 0, 0.65, 0.25], ["Rh", "4a", 0, 0, 0], ["F", "4e", 0, 0.9125, 0.25], ["F", "8f", 0.1146, 0.1894, 0.1139], ["F", "8f", 0.1954, 0.4367, 0.4327]], "relaxed_in": "r²SCAN", "starting_structure": "a calculated one from the Alexandria database"}, "ground_state": {"method": "r²SCAN", "program": "dft", "energy_above_hull_meV_per_atom": 10, "magnetic_order": "none"}, "notes_on_the_results": {"notes": ["Electrons, whose edge lies at the zone-boundary point k = (0, 1, 0): 1.07 mₑ along c, 38.7 along b and 89 normal to the bc plane, with a harmonic mean of 3.09. Their density-of-states mass, with all bands and valleys, is 8.90 mₑ. At the edge's own wavevector, the next band lies 0.85 eV higher. Among the states within 0.1 eV of the edge, that vertical distance falls to about 0.76 eV.", "Holes, whose edge lies at a point near k = (0.57, 0, 0): 1.99 mₑ along c, 39.9 normal to the bc plane and 140 along b, with a harmonic mean of 5.62. Their density-of-states mass, with all bands and valleys, is 12.8 mₑ. At the edge's own wavevector, the next band lies 0.21 eV lower. Among the states within 0.1 eV of the edge, that vertical distance falls to about 0.02 eV.", "HSE06 puts the valence top at Γ, so the holes' masses may differ from these.", "The gap of these bands, 1.74 eV, is well under HSE06's with spin–orbit coupling, 3.52, but HSE06 can overstate the gaps of such compounds, so either may be the nearer."], "on_the_method": {"known_error": "We have no test on bands as narrow as its electrons' and holes', whose masses depend strongly on the functional, and whose real carriers often hop as small polarons."}}, "run_times": {"this_property": ["r²SCAN single point with band energies, 5 runs (16 atoms, 48 k-points): from 5 s (bands at 88 k-points) to 21 s (bands at 320 k-points) on 16 vCPUs (Intel Xeon), summing to 79 s.", "r²SCAN single point with band energies (16 atoms, 48 k-points, bands at 1 k-point): 15 s on 4 vCPUs (Intel Xeon).", "BoltzTraP2, band interpolation and Boltzmann transport (16 atoms, 7 bands, 613 irreducible k-points): 9 s on 4 vCPUs (AMD EPYC).", "Together these used 23 vCPU-minutes."]}}